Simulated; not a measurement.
{"material": "amorphous Al₀.₇B₀.₃O₁.₂₉N₀.₁₄ on GaN", "family": "amorphous insulators on GaN and silicon carbide", "design": {"channel": "GaN", "host": "Al", "guest": "B", "share": 0.3, "nitrogen": 0.1}, "what": "one periodic stack of amorphous Al₀.₇B₀.₃O₁.₂₉N₀.₁₄ and GaN(0001), with two interfaces", "formula": "Al40Ga120B17H18N129O81", "method": "Quenched from the melt with the learned potential PET-MAD, and partly relaxed in r²SCAN with the channel's inner planes held. The barriers use this stack's line-up, HSE06 edges for the channel, and dielectric-dependent PBE0 edges for the vibrating glass. The channel is two mirrored halves, whose backs are capped with hydrogen and face each other across a gap.", "check_against_measurements": {"summary": "Barriers for holes were compared with 18 photoemission values from three groups, mostly of simple oxides on GaN. A change of insulator within one group's values was 0.63 eV off, against 1.03 eV for predicting no change, but among the metal oxides alone it was hardly better than predicting no change. Barriers for electrons failed the same check (1.6 eV off, no better than no change), and oxynitrides, the interface's own dipole and the other properties are unchecked.", "properties": {"barrier for holes": {"bar": "missed, with an error in a change of 0.63 eV, where 0.5 was allowed and predicting no change gives 1.03", "least_change_taken_as_resolved": "0.65 eV"}}, "failed": {"barrier for electrons": "an error in a change of 1.63 eV, against a bar of 0.50 and 1.60 for predicting no change"}}, "known_limit": "Against 12 measured cases on GaN and SiC, ten of this method's conduction edges were within about 0.8 eV, as often high as low. MgO's was about 3 eV too low, and that of an oxide of Al and Ti 1.5 eV too high. So a change in the barrier for electrons between insulators was no better than predicting none.", "caveats": ["By our own rule, a cell is partly crystallised if its cations' strongest Bragg peak is over half a perfect crystal's. Glassy ones have 0.15 to 0.4 of it, and some lie between.", "The hybrid's gaps of these glasses can miss those of real films by about 2 eV either way. Silica's is 9.9 eV against a measured 8.9 (Afanas'ev and Stesmans, 2000), and MgO's barriers on GaN are 2.3 eV for holes and 0.1 for electrons, against a measured 1.2 and 2.8 (Supardan and colleagues, 2019)."], "against_photoemission": "This very pair wasn't compared. In the check's Al₂O₃ on GaN, the insulator's conduction edge over the channel's valence edge is 0.13 eV above the median of 3 series of measurements (whose values span 0.8 eV), and the barrier for holes is within 0.1 eV of the median of 2 series of measurements (whose values span 0.8 eV). Nitrogen moves the valence edge, and this design may miss by another amount.", "quench_ps": 13.8, "partly_crystallised": false, "strongest_bragg_peak_of_the_cations": 0.159, "barriers_ev": {"electrons": 3.124, "holes": 1.048}, "r2scan_gap_at_one_k_point_ev": 1.395, "largest_force_left_ev_angstrom": 0.955, "structure_from_learned_potential": {"lattice_angstrom": [[9.567, 5.524, 0.0], [-9.567, 5.524, 0.0], [0.0, 0.0, 46.985]], "sites_fractional": [["Ga", 0.0004, 0.5023, 0.5958], ["Ga", 0.162, 0.828, 0.5962], ["Ga", 0.9965, 0.0018, 0.5977], ["Ga", 0.1622, 0.3328, 0.5962], ["Ga", 0.3381, 0.6666, 0.5939], ["Ga", 0.3287, 0.1679, 0.5996], ["Ga", 0.4935, 0.4948, 0.5951], ["Ga", 0.6661, 0.8424, 0.5976], ["Ga", 0.4959, 0.996, 0.5957], ["Ga", 0.6471, 0.3114, 0.5999], ["Ga", 0.8297, 0.6644, 0.5906], ["Ga", 0.8366, 0.1717, 0.5972], ["N", 0.1684, 0.6659, 0.5823], ["N", 0.3278, 0.9993, 0.5849], ["N", 0.1638, 0.1659, 0.583], ["N", 0.3302, 0.4961, 0.5824], ["N", 0.5028, 0.8356, 0.5811], ["N", 0.4954, 0.3299, 0.5834], ["N", 0.6631, 0.6693, 0.5852], ["N", 0.8323, 0.0028, 0.5831], ["N", 0.6655, 0.1613, 0.583], ["N", 0.8224, 0.4911, 0.5859], ["N", 0.9959, 0.8324, 0.5832], ["N", 0.9986, 0.3376, 0.5823], ["Ga", 0.1672, 0.6667, 0.5412], ["Ga", 0.333, 0.001, 0.5425], ["Ga", 0.1669, 0.1667, 0.5421], ["Ga", 0.332, 0.4987, 0.5412], ["Ga", 0.5012, 0.8345, 0.5408], ["Ga", 0.4991, 0.3315, 0.5421], ["Ga", 0.6647, 0.6678, 0.5415], ["Ga", 0.8336, 0.001, 0.542], ["Ga", 0.6671, 0.1659, 0.5419], ["Ga", 0.8313, 0.4963, 0.5419], ["Ga", 0.0013, 0.8356, 0.5412], ["Ga", 0.9998, 0.3331, 0.5414], ["N", 0.0, 0.5, 0.5283], ["N", 0.1667, 0.8333, 0.5283], ["N", 0.0, 0.0, 0.5283], ["N", 0.1667, 0.3333, 0.5283], ["N", 0.3333, 0.6667, 0.5283], ["N", 0.3333, 0.1667, 0.5283], ["N", 0.5, 0.5, 0.5283], ["N", 0.6667, 0.8333, 0.5283], ["N", 0.5, 0.0, 0.5283], ["N", 0.6667, 0.3333, 0.5283], ["N", 0.8333, 0.6667, 0.5283], ["N", 0.8333, 0.1667, 0.5283], ["Ga", 0.0, 0.5, 0.4866], ["Ga", 0.1667, 0.8333, 0.4866], ["Ga", 0.0, 0.0, 0.4866], ["Ga", 0.1667, 0.3333, 0.4866], ["Ga", 0.3333, 0.6667, 0.4866], ["Ga", 0.3333, 0.1667, 0.4866], ["Ga", 0.5, 0.5, 0.4866], ["Ga", 0.6667, 0.8333, 0.4866], ["Ga", 0.5, 0.0, 0.4866], ["Ga", 0.6667, 0.3333, 0.4866], ["Ga", 0.8333, 0.6667, 0.4866], ["Ga", 0.8333, 0.1667, 0.4866], ["N", 0.1667, 0.6667, 0.473], ["N", 0.3333, 1.0, 0.473], ["N", 0.1667, 0.1667, 0.473], ["N", 0.3333, 0.5, 0.473], ["N", 0.5, 0.8333, 0.473], ["N", 0.5, 0.3333, 0.473], ["N", 0.6667, 0.6667, 0.473], ["N", 0.8333, 1.0, 0.473], ["N", 0.6667, 0.1667, 0.473], ["N", 0.8333, 0.5, 0.473], ["N", 0.0, 0.8333, 0.473], ["N", 1.0, 0.3333, 0.473], ["Ga", 0.1667, 0.6667, 0.4313], ["Ga", 0.3333, 1.0, 0.4313], ["Ga", 0.1667, 0.1667, 0.4313], ["Ga", 0.3333, 0.5, 0.4313], ["Ga", 0.5, 0.8333, 0.4313], ["Ga", 0.5, 0.3333, 0.4313], ["Ga", 0.6667, 0.6667, 0.4313], ["Ga", 0.8333, 1.0, 0.4313], ["Ga", 0.6667, 0.1667, 0.4313], ["Ga", 0.8333, 0.5, 0.4313], ["Ga", 0.0, 0.8333, 0.4313], ["Ga", 1.0, 0.3333, 0.4313], ["N", 0.0, 0.5, 0.4177], ["N", 0.1667, 0.8333, 0.4177], ["N", 0.0, 0.0, 0.4177], ["N", 0.1667, 0.3333, 0.4177], ["N", 0.3333, 0.6667, 0.4177], ["N", 0.3333, 0.1667, 0.4177], ["N", 0.5, 0.5, 0.4177], ["N", 0.6667, 0.8333, 0.4177], ["N", 0.5, 0.0, 0.4177], ["N", 0.6667, 0.3333, 0.4177], ["N", 0.8333, 0.6667, 0.4177], ["N", 0.8333, 0.1667, 0.4177], ["Ga", 0.0, 0.5, 0.3761], ["Ga", 0.1667, 0.8333, 0.3761], ["Ga", 0.0, 0.0, 0.3761], ["Ga", 0.1667, 0.3333, 0.3761], ["Ga", 0.3333, 0.6667, 0.3761], ["Ga", 0.3333, 0.1667, 0.3761], ["Ga", 0.5, 0.5, 0.3761], ["Ga", 0.6667, 0.8333, 0.3761], ["Ga", 0.5, 0.0, 0.3761], ["Ga", 0.6667, 0.3333, 0.3761], ["Ga", 0.8333, 0.6667, 0.3761], ["Ga", 0.8333, 0.1667, 0.3761], ["N", 0.1667, 0.6667, 0.3624], ["N", 0.3333, 1.0, 0.3624], ["N", 0.1667, 0.1667, 0.3624], ["N", 0.3333, 0.5, 0.3624], ["N", 0.5, 0.8333, 0.3624], ["N", 0.5, 0.3333, 0.3624], ["N", 0.6667, 0.6667, 0.3624], ["N", 0.8333, 1.0, 0.3624], ["N", 0.6667, 0.1667, 0.3624], ["N", 0.8333, 0.5, 0.3624], ["N", 0.0, 0.8333, 0.3624], ["N", 1.0, 0.3333, 0.3624], ["H", 0.3333, 1.0, 0.3407], ["H", 0.1667, 0.1667, 0.3407], ["H", 0.3333, 0.5, 0.3407], ["H", 0.5, 0.8333, 0.3407], ["H", 0.6667, 0.6667, 0.3407], ["H", 0.6667, 0.1667, 0.3407], ["H", 0.8333, 0.5, 0.3407], ["H", 0.0, 0.8333, 0.3407], ["H", 1.0, 0.3333, 0.3407], ["Ga", 0.0075, 0.5043, 0.9987], ["Ga", 0.1687, 0.8346, 0.0017], ["Ga", 0.0043, 0.0072, 0.0023], ["Ga", 0.1777, 0.3382, 0.0017], ["Ga", 0.3369, 0.6736, 0.9996], ["Ga", 0.3446, 0.1731, 0.9991], ["Ga", 0.5043, 0.5034, 0.9999], ["Ga", 0.662, 0.8268, 0.0003], ["Ga", 0.5051, 0.9991, 0.0012], ["Ga", 0.6724, 0.3345, 0.9992], ["Ga", 0.8411, 0.6763, 0.0026], ["Ga", 0.8433, 0.1725, 0.9974], ["N", 0.1693, 0.6697, 0.0145], ["N", 0.337, 0.003, 0.0133], ["N", 0.1751, 0.1679, 0.0143], ["N", 0.3403, 0.5083, 0.0139], ["N", 0.5021, 0.8339, 0.0147], ["N", 0.5085, 0.3393, 0.0137], ["N", 0.6723, 0.6662, 0.0143], ["N", 0.8309, 0.9997, 0.0127], ["N", 0.6744, 0.1683, 0.0132], ["N", 0.8386, 0.5057, 0.0119], ["N", 0.0043, 0.8402, 0.0148], ["N", 0.0074, 0.3367, 0.0135], ["Ga", 0.167, 0.6664, 0.0554], ["Ga", 0.334, 0.001, 0.0551], ["Ga", 0.1685, 0.1669, 0.0557], ["Ga", 0.3344, 0.5017, 0.0553], ["Ga", 0.4998, 0.833, 0.0557], ["Ga", 0.5013, 0.3342, 0.0551], ["Ga", 0.6669, 0.6663, 0.0558], ["Ga", 0.8319, 0.0004, 0.0548], ["Ga", 0.6683, 0.1668, 0.0548], ["Ga", 0.834, 0.5, 0.0548], ["Ga", 0.0009, 0.8343, 0.0562], ["Ga", 0.0005, 0.3335, 0.0549], ["N", 0.0, 0.5, 0.0689], ["N", 0.1667, 0.8333, 0.0689], ["N", 0.0, 0.0, 0.0689], ["N", 0.1667, 0.3333, 0.0689], ["N", 0.3333, 0.6667, 0.0689], ["N", 0.3333, 0.1667, 0.0689], ["N", 0.5, 0.5, 0.0689], ["N", 0.6667, 0.8333, 0.0689], ["N", 0.5, 0.0, 0.0689], ["N", 0.6667, 0.3333, 0.0689], ["N", 0.8333, 0.6667, 0.0689], ["N", 0.8333, 0.1667, 0.0689], ["Ga", 0.0, 0.5, 0.1106], ["Ga", 0.1667, 0.8333, 0.1106], ["Ga", 0.0, 0.0, 0.1106], ["Ga", 0.1667, 0.3333, 0.1106], ["Ga", 0.3333, 0.6667, 0.1106], ["Ga", 0.3333, 0.1667, 0.1106], ["Ga", 0.5, 0.5, 0.1106], ["Ga", 0.6667, 0.8333, 0.1106], ["Ga", 0.5, 0.0, 0.1106], ["Ga", 0.6667, 0.3333, 0.1106], ["Ga", 0.8333, 0.6667, 0.1106], ["Ga", 0.8333, 0.1667, 0.1106], ["N", 0.1667, 0.6667, 0.1242], ["N", 0.3333, 1.0, 0.1242], ["N", 0.1667, 0.1667, 0.1242], ["N", 0.3333, 0.5, 0.1242], ["N", 0.5, 0.8333, 0.1242], ["N", 0.5, 0.3333, 0.1242], ["N", 0.6667, 0.6667, 0.1242], ["N", 0.8333, 1.0, 0.1242], ["N", 0.6667, 0.1667, 0.1242], ["N", 0.8333, 0.5, 0.1242], ["N", 0.0, 0.8333, 0.1242], ["N", 1.0, 0.3333, 0.1242], ["Ga", 0.1667, 0.6667, 0.1658], ["Ga", 0.3333, 1.0, 0.1658], ["Ga", 0.1667, 0.1667, 0.1658], ["Ga", 0.3333, 0.5, 0.1658], ["Ga", 0.5, 0.8333, 0.1658], ["Ga", 0.5, 0.3333, 0.1658], ["Ga", 0.6667, 0.6667, 0.1658], ["Ga", 0.8333, 1.0, 0.1658], ["Ga", 0.6667, 0.1667, 0.1658], ["Ga", 0.8333, 0.5, 0.1658], ["Ga", 0.0, 0.8333, 0.1658], ["Ga", 1.0, 0.3333, 0.1658], ["N", 0.0, 0.5, 0.1795], ["N", 0.1667, 0.8333, 0.1795], ["N", 0.0, 0.0, 0.1795], ["N", 0.1667, 0.3333, 0.1795], ["N", 0.3333, 0.6667, 0.1795], ["N", 0.3333, 0.1667, 0.1795], ["N", 0.5, 0.5, 0.1795], ["N", 0.6667, 0.8333, 0.1795], ["N", 0.5, 0.0, 0.1795], ["N", 0.6667, 0.3333, 0.1795], ["N", 0.8333, 0.6667, 0.1795], ["N", 0.8333, 0.1667, 0.1795], ["Ga", 0.0, 0.5, 0.2211], ["Ga", 0.1667, 0.8333, 0.2211], ["Ga", 0.0, 0.0, 0.2211], ["Ga", 0.1667, 0.3333, 0.2211], ["Ga", 0.3333, 0.6667, 0.2211], ["Ga", 0.3333, 0.1667, 0.2211], ["Ga", 0.5, 0.5, 0.2211], ["Ga", 0.6667, 0.8333, 0.2211], ["Ga", 0.5, 0.0, 0.2211], ["Ga", 0.6667, 0.3333, 0.2211], ["Ga", 0.8333, 0.6667, 0.2211], ["Ga", 0.8333, 0.1667, 0.2211], ["N", 0.1667, 0.6667, 0.2347], ["N", 0.3333, 1.0, 0.2347], ["N", 0.1667, 0.1667, 0.2347], ["N", 0.3333, 0.5, 0.2347], ["N", 0.5, 0.8333, 0.2347], ["N", 0.5, 0.3333, 0.2347], ["N", 0.6667, 0.6667, 0.2347], ["N", 0.8333, 1.0, 0.2347], ["N", 0.6667, 0.1667, 0.2347], ["N", 0.8333, 0.5, 0.2347], ["N", 0.0, 0.8333, 0.2347], ["N", 1.0, 0.3333, 0.2347], ["H", 0.3333, 1.0, 0.2564], ["H", 0.1667, 0.1667, 0.2564], ["H", 0.3333, 0.5, 0.2564], ["H", 0.5, 0.8333, 0.2564], ["H", 0.6667, 0.6667, 0.2564], ["H", 0.6667, 0.1667, 0.2564], ["H", 0.8333, 0.5, 0.2564], ["H", 0.0, 0.8333, 0.2564], ["H", 1.0, 0.3333, 0.2564], ["O", 0.4887, 0.4749, 0.6348], ["O", 0.7513, 0.5631, 0.7706], ["O", 0.1387, 0.4126, 0.9229], ["O", 0.6791, 0.2992, 0.9609], ["N", 0.6608, 0.4563, 0.8142], ["Al", 0.2082, 0.4443, 0.8521], ["B", 0.4059, 0.8513, 0.7619], ["O", 0.2678, 0.7827, 0.8579], ["N", 0.7699, 0.08, 0.8718], ["O", 0.9632, 0.2436, 0.7751], ["O", 0.8138, 0.7846, 0.8179], ["Al", 0.0441, 0.5325, 0.7015], ["N", 0.6184, 0.5823, 0.8641], ["Al", 0.9325, 0.2214, 0.8468], ["O", 0.9844, 0.0261, 0.9625], ["O", 0.1132, 0.3367, 0.7274], ["Al", 0.3787, 0.8566, 0.9354], ["N", 0.329, 0.7607, 0.6716], ["O", 0.6718, 0.326, 0.7156], ["Al", 0.6115, 0.8083, 0.7679], ["O", 0.1504, 0.8721, 0.7159], ["O", 0.188, 0.9733, 0.8758], ["N", 0.2533, 0.3286, 0.7897], ["Al", 0.8655, 0.0156, 0.8949], ["Al", 0.3478, 0.7302, 0.8853], ["O", 0.0645, 0.085, 0.8003], ["B", 0.1502, 0.5803, 0.8065], ["O", 0.1356, 0.3245, 0.6349], ["O", 0.4896, 0.5082, 0.9602], ["O", 0.2564, 0.5545, 0.8186], ["O", 0.0558, 0.8578, 0.9192], ["O", 0.2351, 0.704, 0.9144], ["B", 0.724, 0.4429, 0.7891], ["Al", 0.7578, 0.2358, 0.7051], ["O", 0.855, 0.2053, 0.6356], ["Al", 0.8058, 0.0674, 0.6627], ["B", 0.2967, 0.2658, 0.7693], ["Al", 0.7329, 0.759, 0.8543], ["O", 0.4014, 0.6884, 0.6304], ["O", 0.0585, 0.672, 0.6768], ["B", 0.0623, 0.6546, 0.648], ["Al", 0.8893, 0.9605, 0.8044], ["Al", 0.3819, 0.6683, 0.7273], ["O", 0.555, 0.6506, 0.7914], ["O", 0.0504, 0.3979, 0.8731], ["O", 0.8894, 0.2077, 0.9583], ["O", 0.3862, 0.5959, 0.6942], ["O", 0.0136, 0.5119, 0.9603], ["Al", 0.6844, 0.7111, 0.7076], ["Al", 0.2213, 0.0297, 0.912], ["O", 0.0805, 0.496, 0.783], ["B", 0.5601, 0.5695, 0.6524], ["O", 0.7689, 0.3592, 0.7793], ["B", 0.8918, 0.9062, 0.9478], ["Al", 0.8016, 0.282, 0.9383], ["Al", 0.6581, 0.4517, 0.8521], ["N", 0.1179, 0.2672, 0.8371], ["O", 0.3461, 0.5709, 0.874], ["O", 0.8272, 0.0513, 0.8256], ["Al", 0.0195, 0.8984, 0.7346], ["B", 0.702, 0.8229, 0.6612], ["O", 0.9618, 0.5818, 0.7306], ["O", 0.468, 0.933, 0.6345], ["O", 0.1191, 0.7782, 0.6336], ["O", 0.8265, 0.9134, 0.9251], ["Al", 0.0858, 0.1963, 0.7079], ["O", 0.1578, 0.5002, 0.6757], ["B", 0.1256, 0.7016, 0.8481], ["Al", 0.8848, 0.0985, 0.7511], ["O", 0.4879, 0.0694, 0.8624], ["B", 0.5454, 0.6455, 0.9477], ["Al", 0.5944, 0.0568, 0.8877], ["Al", 0.0178, 0.8207, 0.8812], ["Al", 0.2353, 0.8488, 0.6853], ["Al", 0.9143, 0.4635, 0.8744], ["O", 0.6174, 0.7632, 0.964], ["O", 0.05, 0.8223, 0.7663], ["O", 0.7606, 0.907, 0.6841], ["Al", 0.1198, 0.1682, 0.6508], ["O", 0.5798, 0.7266, 0.7342], ["O", 0.4321, 0.8486, 0.734], ["O", 0.6992, 0.8928, 0.6371], ["O", 0.3597, 0.0124, 0.9239], ["O", 0.3176, 0.5525, 0.7588], ["O", 0.5568, 0.2112, 0.6322], ["Al", 0.3539, 0.188, 0.672], ["O", 0.5262, 0.6554, 0.9199], ["O", 0.6403, 0.8486, 0.8484], ["O", 0.319, 0.6925, 0.961], ["O", 0.4193, 0.3765, 0.907], ["N", 0.1091, 0.6712, 0.8177], ["O", 0.7912, 0.1377, 0.7286], ["O", 0.1995, 0.1733, 0.6856], ["Al", 0.9052, 0.3468, 0.7932], ["Al", 0.1666, 0.569, 0.9404], ["Al", 0.1312, 0.7368, 0.7415], ["O", 0.897, 0.782, 0.9577], ["O", 0.3643, 0.0321, 0.6754], ["O", 0.3325, 0.2179, 0.7497], ["Al", 0.3183, 0.9733, 0.8519], ["O", 0.7932, 0.9363, 0.7721], ["O", 0.738, 0.3871, 0.8721], ["Al", 0.5278, 0.0827, 0.6573], ["O", 0.9822, 0.1922, 0.9065], ["B", 0.7308, 0.9861, 0.8478], ["O", 0.0054, 0.0528, 0.7327], ["O", 0.9017, 0.3433, 0.8298], ["O", 0.9829, 0.1827, 0.6767], ["Al", 0.0628, 0.206, 0.9415], ["O", 0.2685, 0.8163, 0.769], ["O", 0.4921, 0.9885, 0.9623], ["O", 0.9077, 0.3721, 0.6872], ["O", 0.5019, 0.3323, 0.6844], ["O", 0.8506, 0.7604, 0.7244], ["O", 0.4981, 0.8598, 0.7819], ["O", 0.645, 0.1625, 0.9186], ["O", 0.6544, 0.5262, 0.7137], ["O", 0.9887, 0.0145, 0.6357], ["N", 0.6518, 0.6786, 0.6673], ["B", 0.0257, 0.3478, 0.9038], ["B", 0.2911, 0.613, 0.6793], ["Al", 0.4845, 0.5387, 0.8916], ["O", 0.198, 0.6412, 0.7226], ["Al", 0.3716, 0.5359, 0.7925], ["O", 0.8918, 0.8806, 0.8736], ["Al", 0.3497, 0.3214, 0.9408], ["O", 0.9135, 0.3793, 0.9096], ["O", 0.1367, 0.8227, 0.9627], ["O", 0.2506, 0.97, 0.8189], ["O", 0.6727, 0.1076, 0.6769], ["O", 0.2845, 0.1792, 0.637], ["Al", 0.6937, 0.6234, 0.8009], ["Al", 0.1637, 0.8367, 0.7958], ["B", 0.4004, 0.7935, 0.6458], ["Al", 0.0094, 0.3542, 0.657], ["B", 0.6026, 0.387, 0.7042], ["Al", 0.5128, 0.1454, 0.9443], ["O", 0.4058, 0.2145, 0.9608], ["O", 0.486, 0.8794, 0.9023], ["O", 0.0111, 0.5214, 0.6356], ["O", 0.2086, 0.3159, 0.9642], ["Al", 0.8079, 0.5839, 0.7349], ["N", 0.0098, 0.6597, 0.8675], ["B", 0.1407, 0.2192, 0.8108], ["Al", 0.1396, 0.3927, 0.7617], ["B", 0.0317, 0.8134, 0.9473], ["O", 0.1897, 0.1569, 0.9256]]}, "structure_after_r2scan": {"lattice_angstrom": [[9.567, 5.524, 0.0], [-9.567, 5.524, 0.0], [0.0, 0.0, 46.985]], "sites_fractional": [["Ga", 0.9994, 0.5019, 0.5963], ["Ga", 0.1614, 0.8281, 0.5968], ["Ga", 0.9924, 0.0025, 0.5988], ["Ga", 0.1618, 0.3341, 0.5968], ["Ga", 0.3352, 0.6654, 0.5941], ["Ga", 0.3258, 0.1686, 0.5988], ["Ga", 0.4936, 0.4966, 0.5969], ["Ga", 0.6629, 0.8366, 0.5974], ["Ga", 0.494, 0.9936, 0.5957], ["Ga", 0.6459, 0.3121, 0.6009], ["Ga", 0.8285, 0.6635, 0.5913], ["Ga", 0.8346, 0.171, 0.5972], ["N", 0.1661, 0.6657, 0.5823], ["N", 0.3269, 0.9994, 0.5849], ["N", 0.1599, 0.1655, 0.5832], ["N", 0.3303, 0.4962, 0.5826], ["N", 0.5008, 0.8336, 0.5811], ["N", 0.495, 0.3306, 0.5838], ["N", 0.6619, 0.6668, 0.5845], ["N", 0.8288, 0.0008, 0.5832], ["N", 0.6625, 0.1613, 0.5836], ["N", 0.822, 0.4908, 0.5858], ["N", 0.9952, 0.8335, 0.5842], ["N", 0.9979, 0.3375, 0.5825], ["Ga", 0.1669, 0.6666, 0.5414], ["Ga", 0.3327, 0.0008, 0.5426], ["Ga", 0.166, 0.1667, 0.5423], ["Ga", 0.3323, 0.4985, 0.5416], ["Ga", 0.501, 0.8342, 0.5409], ["Ga", 0.4994, 0.3321, 0.5425], ["Ga", 0.6642, 0.667, 0.5416], ["Ga", 0.8332, 0.0007, 0.5423], ["Ga", 0.6667, 0.1661, 0.5423], ["Ga", 0.8311, 0.4961, 0.5422], ["Ga", 0.001, 0.8358, 0.5418], ["Ga", 1.0, 0.3332, 0.5417], ["N", 0.0, 0.5, 0.5283], ["N", 0.1667, 0.8333, 0.5283], ["N", 0.0, 0.0, 0.5283], ["N", 0.1667, 0.3333, 0.5283], ["N", 0.3333, 0.6667, 0.5283], ["N", 0.3333, 0.1667, 0.5283], ["N", 0.5, 0.5, 0.5283], ["N", 0.6667, 0.8333, 0.5283], ["N", 0.5, 0.0, 0.5283], ["N", 0.6667, 0.3333, 0.5283], ["N", 0.8333, 0.6667, 0.5283], ["N", 0.8333, 0.1667, 0.5283], ["Ga", 0.0, 0.5, 0.4866], ["Ga", 0.1667, 0.8333, 0.4866], ["Ga", 0.0, 0.0, 0.4866], ["Ga", 0.1667, 0.3333, 0.4866], ["Ga", 0.3333, 0.6667, 0.4866], ["Ga", 0.3333, 0.1667, 0.4866], ["Ga", 0.5, 0.5, 0.4866], ["Ga", 0.6667, 0.8333, 0.4866], ["Ga", 0.5, 0.0, 0.4866], ["Ga", 0.6667, 0.3333, 0.4866], ["Ga", 0.8333, 0.6667, 0.4866], ["Ga", 0.8333, 0.1667, 0.4866], ["N", 0.1667, 0.6667, 0.473], ["N", 0.3333, 1.0, 0.473], ["N", 0.1667, 0.1667, 0.473], ["N", 0.3333, 0.5, 0.473], ["N", 0.5, 0.8333, 0.473], ["N", 0.5, 0.3333, 0.473], ["N", 0.6667, 0.6667, 0.473], ["N", 0.8333, 1.0, 0.473], ["N", 0.6667, 0.1667, 0.473], ["N", 0.8333, 0.5, 0.473], ["N", 0.0, 0.8333, 0.473], ["N", 1.0, 0.3333, 0.473], ["Ga", 0.1667, 0.6667, 0.4313], ["Ga", 0.3333, 1.0, 0.4313], ["Ga", 0.1667, 0.1667, 0.4313], ["Ga", 0.3333, 0.5, 0.4313], ["Ga", 0.5, 0.8333, 0.4313], ["Ga", 0.5, 0.3333, 0.4313], ["Ga", 0.6667, 0.6667, 0.4313], ["Ga", 0.8333, 1.0, 0.4313], ["Ga", 0.6667, 0.1667, 0.4313], ["Ga", 0.8333, 0.5, 0.4313], ["Ga", 0.0, 0.8333, 0.4313], ["Ga", 1.0, 0.3333, 0.4313], ["N", 0.0, 0.5, 0.4177], ["N", 0.1667, 0.8333, 0.4177], ["N", 0.0, 0.0, 0.4177], ["N", 0.1667, 0.3333, 0.4177], ["N", 0.3333, 0.6667, 0.4177], ["N", 0.3333, 0.1667, 0.4177], ["N", 0.5, 0.5, 0.4177], ["N", 0.6667, 0.8333, 0.4177], ["N", 0.5, 0.0, 0.4177], ["N", 0.6667, 0.3333, 0.4177], ["N", 0.8333, 0.6667, 0.4177], ["N", 0.8333, 0.1667, 0.4177], ["Ga", 0.0, 0.5, 0.3761], ["Ga", 0.1667, 0.8333, 0.3761], ["Ga", 0.0, 0.0, 0.3761], ["Ga", 0.1667, 0.3333, 0.3761], ["Ga", 0.3333, 0.6667, 0.3761], ["Ga", 0.3333, 0.1667, 0.3761], ["Ga", 0.5, 0.5, 0.3761], ["Ga", 0.6667, 0.8333, 0.3761], ["Ga", 0.5, 0.0, 0.3761], ["Ga", 0.6667, 0.3333, 0.3761], ["Ga", 0.8333, 0.6667, 0.3761], ["Ga", 0.8333, 0.1667, 0.3761], ["N", 0.1667, 0.6667, 0.3624], ["N", 0.3333, 1.0, 0.3624], ["N", 0.1667, 0.1667, 0.3624], ["N", 0.3333, 0.5, 0.3624], ["N", 0.5, 0.8333, 0.3624], ["N", 0.5, 0.3333, 0.3624], ["N", 0.6667, 0.6667, 0.3624], ["N", 0.8333, 1.0, 0.3624], ["N", 0.6667, 0.1667, 0.3624], ["N", 0.8333, 0.5, 0.3624], ["N", 0.0, 0.8333, 0.3624], ["N", 1.0, 0.3333, 0.3624], ["H", 0.3333, 1.0, 0.3407], ["H", 0.1667, 0.1667, 0.3407], ["H", 0.3333, 0.5, 0.3407], ["H", 0.5, 0.8333, 0.3407], ["H", 0.6667, 0.6667, 0.3407], ["H", 0.6667, 0.1667, 0.3407], ["H", 0.8333, 0.5, 0.3407], ["H", 0.0, 0.8333, 0.3407], ["H", 1.0, 0.3333, 0.3407], ["Ga", 0.006, 0.5045, 0.9992], ["Ga", 0.1664, 0.8347, 0.0017], ["Ga", 0.0016, 0.0072, 0.0023], ["Ga", 0.1749, 0.3382, 0.0017], ["Ga", 0.3344, 0.6731, 0.9995], ["Ga", 0.3414, 0.1724, 0.9993], ["Ga", 0.5021, 0.5034, 0.9997], ["Ga", 0.659, 0.8256, 0.0], ["Ga", 0.5021, 0.9987, 0.0011], ["Ga", 0.6701, 0.3343, 0.9993], ["Ga", 0.8392, 0.6772, 0.0017], ["Ga", 0.8399, 0.1717, 0.9978], ["N", 0.1683, 0.6706, 0.0147], ["N", 0.3348, 0.0031, 0.0134], ["N", 0.1728, 0.1682, 0.0143], ["N", 0.3384, 0.5078, 0.0139], ["N", 0.5001, 0.8336, 0.0146], ["N", 0.5061, 0.3389, 0.0137], ["N", 0.6703, 0.6658, 0.0143], ["N", 0.828, 0.9987, 0.0128], ["N", 0.6717, 0.1679, 0.0133], ["N", 0.8367, 0.5059, 0.012], ["N", 0.0023, 0.8405, 0.0149], ["N", 0.005, 0.336, 0.0137], ["Ga", 0.167, 0.6667, 0.0554], ["Ga", 0.3336, 0.0009, 0.055], ["Ga", 0.1682, 0.1669, 0.0556], ["Ga", 0.3342, 0.5017, 0.0552], ["Ga", 0.4996, 0.833, 0.0555], ["Ga", 0.5011, 0.3344, 0.055], ["Ga", 0.6668, 0.6662, 0.0556], ["Ga", 0.8314, 0.0001, 0.0547], ["Ga", 0.6679, 0.1666, 0.0548], ["Ga", 0.8337, 0.5004, 0.0546], ["Ga", 0.0005, 0.8343, 0.0561], ["Ga", 0.0003, 0.3334, 0.0549], ["N", 0.0, 0.5, 0.0689], ["N", 0.1667, 0.8333, 0.0689], ["N", 0.0, 0.0, 0.0689], ["N", 0.1667, 0.3333, 0.0689], ["N", 0.3333, 0.6667, 0.0689], ["N", 0.3333, 0.1667, 0.0689], ["N", 0.5, 0.5, 0.0689], ["N", 0.6667, 0.8333, 0.0689], ["N", 0.5, 0.0, 0.0689], ["N", 0.6667, 0.3333, 0.0689], ["N", 0.8333, 0.6667, 0.0689], ["N", 0.8333, 0.1667, 0.0689], ["Ga", 0.0, 0.5, 0.1106], ["Ga", 0.1667, 0.8333, 0.1106], ["Ga", 0.0, 0.0, 0.1106], ["Ga", 0.1667, 0.3333, 0.1106], ["Ga", 0.3333, 0.6667, 0.1106], ["Ga", 0.3333, 0.1667, 0.1106], ["Ga", 0.5, 0.5, 0.1106], ["Ga", 0.6667, 0.8333, 0.1106], ["Ga", 0.5, 0.0, 0.1106], ["Ga", 0.6667, 0.3333, 0.1106], ["Ga", 0.8333, 0.6667, 0.1106], ["Ga", 0.8333, 0.1667, 0.1106], ["N", 0.1667, 0.6667, 0.1242], ["N", 0.3333, 1.0, 0.1242], ["N", 0.1667, 0.1667, 0.1242], ["N", 0.3333, 0.5, 0.1242], ["N", 0.5, 0.8333, 0.1242], ["N", 0.5, 0.3333, 0.1242], ["N", 0.6667, 0.6667, 0.1242], ["N", 0.8333, 1.0, 0.1242], ["N", 0.6667, 0.1667, 0.1242], ["N", 0.8333, 0.5, 0.1242], ["N", 0.0, 0.8333, 0.1242], ["N", 1.0, 0.3333, 0.1242], ["Ga", 0.1667, 0.6667, 0.1658], ["Ga", 0.3333, 1.0, 0.1658], ["Ga", 0.1667, 0.1667, 0.1658], ["Ga", 0.3333, 0.5, 0.1658], ["Ga", 0.5, 0.8333, 0.1658], ["Ga", 0.5, 0.3333, 0.1658], ["Ga", 0.6667, 0.6667, 0.1658], ["Ga", 0.8333, 1.0, 0.1658], ["Ga", 0.6667, 0.1667, 0.1658], ["Ga", 0.8333, 0.5, 0.1658], ["Ga", 0.0, 0.8333, 0.1658], ["Ga", 1.0, 0.3333, 0.1658], ["N", 0.0, 0.5, 0.1795], ["N", 0.1667, 0.8333, 0.1795], ["N", 0.0, 0.0, 0.1795], ["N", 0.1667, 0.3333, 0.1795], ["N", 0.3333, 0.6667, 0.1795], ["N", 0.3333, 0.1667, 0.1795], ["N", 0.5, 0.5, 0.1795], ["N", 0.6667, 0.8333, 0.1795], ["N", 0.5, 0.0, 0.1795], ["N", 0.6667, 0.3333, 0.1795], ["N", 0.8333, 0.6667, 0.1795], ["N", 0.8333, 0.1667, 0.1795], ["Ga", 0.0, 0.5, 0.2211], ["Ga", 0.1667, 0.8333, 0.2211], ["Ga", 0.0, 0.0, 0.2211], ["Ga", 0.1667, 0.3333, 0.2211], ["Ga", 0.3333, 0.6667, 0.2211], ["Ga", 0.3333, 0.1667, 0.2211], ["Ga", 0.5, 0.5, 0.2211], ["Ga", 0.6667, 0.8333, 0.2211], ["Ga", 0.5, 0.0, 0.2211], ["Ga", 0.6667, 0.3333, 0.2211], ["Ga", 0.8333, 0.6667, 0.2211], ["Ga", 0.8333, 0.1667, 0.2211], ["N", 0.1667, 0.6667, 0.2347], ["N", 0.3333, 1.0, 0.2347], ["N", 0.1667, 0.1667, 0.2347], ["N", 0.3333, 0.5, 0.2347], ["N", 0.5, 0.8333, 0.2347], ["N", 0.5, 0.3333, 0.2347], ["N", 0.6667, 0.6667, 0.2347], ["N", 0.8333, 1.0, 0.2347], ["N", 0.6667, 0.1667, 0.2347], ["N", 0.8333, 0.5, 0.2347], ["N", 0.0, 0.8333, 0.2347], ["N", 1.0, 0.3333, 0.2347], ["H", 0.3333, 1.0, 0.2564], ["H", 0.1667, 0.1667, 0.2564], ["H", 0.3333, 0.5, 0.2564], ["H", 0.5, 0.8333, 0.2564], ["H", 0.6667, 0.6667, 0.2564], ["H", 0.6667, 0.1667, 0.2564], ["H", 0.8333, 0.5, 0.2564], ["H", 0.0, 0.8333, 0.2564], ["H", 1.0, 0.3333, 0.2564], ["O", 0.483, 0.4714, 0.6353], ["O", 0.7566, 0.5734, 0.7719], ["O", 0.1292, 0.409, 0.9225], ["O", 0.6694, 0.2959, 0.961], ["N", 0.6571, 0.4485, 0.8136], ["Al", 0.1912, 0.4353, 0.8531], ["B", 0.4078, 0.8345, 0.7689], ["O", 0.2578, 0.7799, 0.8586], ["N", 0.7574, 0.0751, 0.8719], ["O", 0.9531, 0.2358, 0.7737], ["O", 0.7976, 0.7784, 0.8188], ["Al", 0.0509, 0.5348, 0.7023], ["N", 0.6058, 0.5724, 0.8633], ["Al", 0.9103, 0.2105, 0.8452], ["O", 0.9794, 0.0272, 0.9628], ["O", 0.1167, 0.3402, 0.7273], ["Al", 0.3702, 0.8543, 0.9352], ["N", 0.3358, 0.772, 0.6725], ["O", 0.6354, 0.283, 0.7028], ["Al", 0.5923, 0.7968, 0.7666], ["O", 0.1601, 0.8788, 0.7159], ["O", 0.179, 0.9738, 0.8759], ["N", 0.2376, 0.3157, 0.7912], ["Al", 0.8547, 0.013, 0.8949], ["Al", 0.3406, 0.7264, 0.8851], ["O", 0.0452, 0.0737, 0.8019], ["B", 0.1385, 0.5701, 0.8072], ["O", 0.1418, 0.3296, 0.6356], ["O", 0.4836, 0.5056, 0.9602], ["O", 0.2429, 0.5424, 0.8196], ["O", 0.0488, 0.8589, 0.9196], ["O", 0.2283, 0.7006, 0.9145], ["B", 0.7232, 0.4454, 0.7882], ["Al", 0.7583, 0.2244, 0.702], ["O", 0.8648, 0.2019, 0.6354], ["Al", 0.8227, 0.0501, 0.6599], ["B", 0.2716, 0.2425, 0.7715], ["Al", 0.7191, 0.7521, 0.8551], ["O", 0.389, 0.6892, 0.6308], ["O", 0.0609, 0.6741, 0.6774], ["B", 0.0658, 0.6562, 0.6488], ["Al", 0.8686, 0.9507, 0.8041], ["Al", 0.3824, 0.6502, 0.7284], ["O", 0.5405, 0.6356, 0.7916], ["O", 0.035, 0.3992, 0.8733], ["O", 0.8807, 0.2059, 0.9588], ["O", 0.3892, 0.5997, 0.6934], ["O", 0.0144, 0.5133, 0.9612], ["Al", 0.6968, 0.7089, 0.708], ["Al", 0.2135, 0.0305, 0.9118], ["O", 0.0719, 0.4879, 0.7833], ["B", 0.5505, 0.5202, 0.6592], ["O", 0.7651, 0.3635, 0.7756], ["B", 0.8855, 0.9077, 0.9481], ["Al", 0.7891, 0.2748, 0.9386], ["Al", 0.6505, 0.4449, 0.8516], ["N", 0.0979, 0.257, 0.8385], ["O", 0.3331, 0.5631, 0.8747], ["O", 0.8027, 0.0369, 0.8254], ["Al", 0.0305, 0.9056, 0.7351], ["B", 0.6974, 0.7948, 0.6608], ["O", 0.9735, 0.5835, 0.7319], ["O", 0.4752, 0.9394, 0.6345], ["O", 0.1284, 0.783, 0.6347], ["O", 0.8189, 0.9148, 0.9257], ["Al", 0.0954, 0.1996, 0.7086], ["O", 0.1613, 0.5081, 0.6754], ["B", 0.1157, 0.6982, 0.8486], ["Al", 0.874, 0.089, 0.7502], ["O", 0.4779, 0.067, 0.863], ["B", 0.5413, 0.6423, 0.9473], ["Al", 0.5845, 0.0529, 0.8877], ["Al", 0.0089, 0.8218, 0.8814], ["Al", 0.2398, 0.8597, 0.6842], ["Al", 0.9058, 0.4677, 0.8768], ["O", 0.6132, 0.7594, 0.9639], ["O", 0.0566, 0.8215, 0.7657], ["O", 0.7651, 0.8864, 0.683], ["Al", 0.1257, 0.1743, 0.6517], ["O", 0.581, 0.6963, 0.7348], ["O", 0.4608, 0.8271, 0.7427], ["O", 0.697, 0.8672, 0.6366], ["O", 0.3501, 0.0101, 0.9239], ["O", 0.3092, 0.5408, 0.76], ["O", 0.5685, 0.2254, 0.6352], ["Al", 0.3702, 0.2051, 0.6696], ["O", 0.5238, 0.6516, 0.9193], ["O", 0.6229, 0.8386, 0.8516], ["O", 0.3161, 0.6912, 0.9609], ["O", 0.4102, 0.3724, 0.9073], ["N", 0.1008, 0.664, 0.8183], ["O", 0.7819, 0.1322, 0.7281], ["O", 0.216, 0.1879, 0.6856], ["Al", 0.8929, 0.3397, 0.791], ["Al", 0.1631, 0.5669, 0.9405], ["Al", 0.1432, 0.7424, 0.7414], ["O", 0.8922, 0.7831, 0.9582], ["O", 0.3766, 0.0471, 0.6754], ["O", 0.2944, 0.182, 0.7521], ["Al", 0.3092, 0.9705, 0.8524], ["O", 0.7779, 0.9281, 0.771], ["O", 0.7304, 0.3845, 0.8727], ["Al", 0.541, 0.0876, 0.6583], ["O", 0.9689, 0.1903, 0.9067], ["B", 0.7121, 0.9757, 0.8485], ["O", 0.004, 0.0529, 0.7324], ["O", 0.88, 0.3276, 0.8271], ["O", 0.9903, 0.1825, 0.6775], ["Al", 0.0557, 0.2083, 0.941], ["O", 0.2725, 0.8127, 0.7702], ["O", 0.4823, 0.9865, 0.9624], ["O", 0.9117, 0.3723, 0.6878], ["O", 0.514, 0.3823, 0.6792], ["O", 0.8622, 0.7652, 0.7251], ["O", 0.4907, 0.8449, 0.7906], ["O", 0.6348, 0.1574, 0.9188], ["O", 0.6865, 0.5171, 0.7136], ["O", 0.9807, 0.0231, 0.6372], ["N", 0.6503, 0.6528, 0.6692], ["B", 0.0132, 0.3458, 0.9038], ["B", 0.296, 0.6221, 0.6793], ["Al", 0.4742, 0.5324, 0.8912], ["O", 0.2118, 0.6502, 0.7223], ["Al", 0.359, 0.5207, 0.794], ["O", 0.8792, 0.8765, 0.8744], ["Al", 0.3407, 0.3187, 0.9408], ["O", 0.9035, 0.3794, 0.9111], ["O", 0.1315, 0.8222, 0.9629], ["O", 0.2412, 0.9637, 0.8194], ["O", 0.6853, 0.0919, 0.6744], ["O", 0.2823, 0.1762, 0.6363], ["Al", 0.6817, 0.616, 0.8018], ["Al", 0.1605, 0.83, 0.7964], ["B", 0.4006, 0.7999, 0.646], ["Al", 0.0128, 0.3537, 0.6579], ["B", 0.616, 0.3926, 0.6992], ["Al", 0.5022, 0.1424, 0.9442], ["O", 0.3953, 0.2106, 0.9609], ["O", 0.4773, 0.8761, 0.9026], ["O", 0.0106, 0.524, 0.6358], ["O", 0.2009, 0.3171, 0.964], ["Al", 0.8277, 0.5981, 0.7377], ["N", 0.0, 0.6605, 0.8679], ["B", 0.122, 0.2076, 0.8126], ["Al", 0.131, 0.3837, 0.7624], ["B", 0.0265, 0.8143, 0.9476], ["O", 0.18, 0.1563, 0.9255]]}, "definitions": "The barrier for holes is the channel's valence edge less the insulator's, and that for electrons is the insulator's conduction edge less the channel's. By our own rule, the glass's valence edge passes over one filled level for every 20 anions, which in oxides usually puts it 0.2 to 0.7 eV under the highest, and with nitrogen can put it further. Its conduction edge passes over up to as many empty levels that are spread over fewer than ten atoms.", "run_times": ["r²SCAN and HSE06 on the channel's crystal (4 atoms): 11 s on 16 vCPUs (Intel Xeon).", "melt, quench and vibrations of the glass with PET-MAD, 6 runs (129 atoms): 2,394 to 2,671 s each on 4 vCPUs (AMD EPYC).", "r²SCAN relaxation of the glass in the DFT code, 6 runs (129 atoms): 239 to 489 s each on 16 vCPUs (Intel Xeon).", "levels of the glass in the DFT code, once with HSE06 and twice with dielectric-dependent PBE0, 6 runs (129 atoms): 213 to 372 s each on 16 vCPUs (Intel Xeon).", "melt and quench of the insulator on the channel with PET-MAD, 10 runs (315 atoms): 773 to 2,703 s each on 16 vCPUs (AMD EPYC, Intel Xeon).", "r²SCAN relaxation of the stack in the DFT code, 10 runs (405 atoms): 386 to 675 s each on 16 vCPUs (AMD EPYC, Intel Xeon)."]}